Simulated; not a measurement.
{"formula": "HgCdSe2", "space_group": "P-4m2", "property": "effective masses", "method": {"name": "r²SCAN+rVV10 without spin–orbit coupling or phonons, as the bare bands' conductivity masses, averaged over each edge's carriers at 300 K", "program": "The DFT code and BoltzTraP2 26.3.1"}, "notes": ["A carrier's mass is the harmonic mean over directions.", "The distance to the next band is the least at one k-point, among the states within 0.1 eV of the edge.", "A density-of-states mass gives the effective density of states at 300 K, and can lie under the conductivity mass where a band isn't parabolic.", "Spin–orbit coupling on its heavy atoms can change the masses markedly.", "Spin–orbit coupling splits a degenerate valence top, and can make the holes' density-of-states mass lighter.", "The remaining notes are on the crystal's structure and ground state.", "With spin–orbit coupling a gap in r²SCAN+rVV10 is usually too narrow, so it needn't be nearer the real one than the gap without."], "caution": "Some of these results are doubtful; see the notes after them.", "values": {"electron_mass_mₑ": 0.029, "electron_masses_by_direction_mₑ": {"in the ab plane": 0.029, "along c": 0.03}, "electron_density_of_states_mass_mₑ": 0.023, "effective_density_of_conduction_states_at_300_K_per_cm3": 8.6e+16, "conduction_bottom_at": "Γ", "distance_to_the_next_conduction_band_eV": 3.12, "hole_mass_mₑ": 0.7, "hole_masses_by_direction_mₑ": {"in the ab plane": 0.7, "along c": 0.71}, "hole_density_of_states_mass_mₑ": 1.6, "effective_density_of_valence_states_at_300_K_per_cm3": 5.1e+19, "valence_top_at": "Γ", "distance_to_the_next_valence_band_eV": 0.0}, "structure": {"cell": {"a": 4.336, "c": 6.105}, "sites": [["Hg", "1a", 0, 0, 0], ["Cd", "1c", 0.5, 0.5, 0.5], ["Se", "2g", 0, 0.5, 0.2529]], "relaxed_in": "r²SCAN+rVV10", "starting_structure": "a calculated one from the Materials Project"}, "ground_state": {"method": "r²SCAN+rVV10", "program": "dft", "energy_above_hull_meV_per_atom": 17, "magnetic_order": "none"}, "notes_on_the_results": {"notes": ["Two bands meet at the valence top.", "The gap of these bands, 0.14 eV, is well under HSE06's with spin–orbit coupling, 0.52, so a light band's mass is probably too light.", "The remaining notes are on the crystal's structure and ground state.", "In r²SCAN+rVV10, a gap as narrow as this crystal's is often half the real one, or less."], "on_the_method": {"known_error": "These bands' gap is far from HSE06's, which our tests don't cover, and a light band's mass can then be off by a factor of two or more."}}, "run_times": {"this_property": ["r²SCAN+rVV10 single point with band energies, 6 runs (4 atoms, 245 k-points): from 10 s (bands at 60 k-points) to 16 s (bands at 320 k-points) on 4 vCPUs (AMD EPYC), summing to 83 s.", "BoltzTraP2, band interpolation and Boltzmann transport (4 atoms, 4 bands, 687 irreducible k-points): 30 s on 4 vCPUs (AMD EPYC).", "Together these used 7.5 vCPU-minutes."]}}